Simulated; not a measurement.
{"formula": "KTl3Be2F8", "space_group": "P-3m1", "property": "refractive index and optical absorption", "method": {"name": "r²SCAN by independent particles, moved to HSE06's gap, without excitons, local fields, phonons or spin–orbit coupling", "program": "dft", "known_error": "In our tests on 54 crystals with direct gaps over 1.2 eV, it missed the refractive index measured below the gap by 3% on average, while Abbe numbers were about a quarter too high, and absorption near the edge was often only half the measured."}, "notes": ["The onsets share the error of HSE06's gap. In our tests on ten halides of Tl or Pb, HSE06 without spin–orbit coupling missed the measured gap by 0.3 eV on average, either way.", "In our tests on five halides of Tl or Pb, HSE06's gap with the coupling was 0.4 to 1.0 eV narrower than the measured one.", "The remaining notes are on the crystal's structure and ground state.", "Without spin–orbit coupling, the gap in r²SCAN of a halide of Tl or Pb is typically about 10% too narrow.", "With spin–orbit coupling a gap in r²SCAN is usually too narrow, so it needn't be nearer the real one than the gap without."], "caution": "Some of these results are doubtful; see the notes after them.", "structure": {"cell": {"a": 5.819, "c": 7.861}, "sites": [["K", "1a", 0, 0, 0], ["Tl", "1b", 0, 0, 0.5], ["Tl", "2d", "1/3", "2/3", 0.1976], ["Be", "2d", "1/3", "2/3", 0.706], ["F", "2d", "1/3", "2/3", 0.5096], ["F", "6i", 0.1883, 0.8117, 0.7748]], "relaxed_in": "r²SCAN", "starting_structure": "a calculated one, made by putting other elements into a structure from the Materials Project or the Crystallography Open Database and relaxing it with the learned potential PET-OMat"}, "values": {"refractive_index_at_long_wavelengths": 1.67, "electronic_permittivity": 2.8, "refractive_index_at_589_nm": 1.7, "birefringence_at_long_wavelengths": 0.003, "birefringence_at_589_nm": 0.004, "abbe_number": 36, "onset_of_direct_absorption_at_1_per_μm_eV": 5.72, "onset_above_band_gap_eV": 0.05, "onset_of_direct_absorption_at_10_per_μm_eV": 5.87, "direct_absorption_at_589_nm_per_μm": 0, "efficiency_of_an_ideal_solar_cell_0.5_μm_thick_by_direct_absorption_percent": 0.0}, "ground_state": {"method": "r²SCAN", "program": "dft", "energy_above_hull_meV_per_atom": 14, "magnetic_order": "none"}, "notes_on_the_results": {"notes": ["Every transition is moved up by 0.76 eV, which makes the least direct gap 5.72 eV, as in HSE06. The band gap in HSE06 is 5.66 eV, and without phonons nothing is absorbed between the two.", "The transition across r²SCAN's least direct gap, at L, is allowed: its Kane energy 2|p|²/m is 3.33 eV, as a mean over polarisations (3.4 across c and 3.2 along c).", "Up to 13 eV, the mean ε₂, smoothed by 0.1 eV, has peaks of 3.8 at 8.0 eV and 3.4 at 9.5 eV.", "Spin–orbit coupling, which is left out, narrows the least direct gap by 0.20 eV, and may move the onsets by as much."]}, "run_times": {"this_property": ["HSE06 single point with band energies (14 atoms, 36 k-points, bands at 3 k-points): 8 s on 16 vCPUs (AMD EPYC).", "r²SCAN single point with independent-particle optics (14 atoms, 100 k-points, 102 bands, k·p interpolation between the k-points): 43 s on 4 vCPUs (Intel Xeon).", "r²SCAN single point with independent-particle optics (14 atoms, 100 k-points, 1 k-point for the optics, 29 empty bands): 16 s on 4 vCPUs (Intel Xeon).", "Together these used 6.1 vCPU-minutes."]}}